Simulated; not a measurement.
{"formula": "Eu9MgB20O41S2", "space_group": "P6_3/m", "property": "formation and cohesive energy", "units": {"formation energy": "eV per atom", "cohesive energy": "eV per atom"}, "notes": ["These energies are for 0 K, without zero-point motion, and without spin–orbit coupling unless their method names it.", "The starting structure is a measured one from the Crystallography Open Database, with 146 atoms in the primitive cell.", "Each ground state has the lowest of a few collinear magnetic orders, which needn't be the real crystal's.", "A method without structure_from relaxed the crystal itself. Its time sums all of its runs on this crystal, with any search of magnetic orders. A method with structure_from starts from that ground state, whose runs its time leaves out, and so does one with relaxed_again_from, which then relaxes the crystal by its own method. Runs on elements and free atoms, which many crystals share, are mostly left out too. Machines differ, so like runs' times can differ severalfold. K-points are counted before symmetry."], "notes_on_several_methods": [{"methods": ["LDA", "BLYP", "PBE", "PBEsol", "revPBE", "RPBE", "PBE+D3", "revPBE+D3", "r²SCAN", "r²SCAN+D3", "r²SCAN+D4", "r²SCAN+rVV10"], "note": "The ground state's runs didn't search the filling of the open d or f shell, so a state of lower energy, perhaps with a gap, may have been missed."}], "calculated": {"the local density approximation": [{"method": "LDA", "program": "our DFT code", "notes": ["Its PAW files were made for PBE, and in tests two programs' LDA formation energies typically differed by 0.01 eV per atom, and by 0.02 in oxides."], "values": {"formation energy": -2.996}, "magnetic_order": "ferromagnetic, undecided", "vCPU_hours": 119, "longest_run": "Our DFT code, LDA single point (146 atoms, 32 k-points, spin-polarised, light settings): 12 min on 16 vCPUs (Intel Xeon)"}], "GGAs": [{"method": "BLYP", "program": "our DFT code", "values": {"formation energy": -2.722}, "magnetic_order": "ferromagnetic, undecided", "vCPU_hours": 133, "longest_run": "Our DFT code, BLYP single point (146 atoms, 32 k-points, spin-polarised, light settings): 16 min on 16 vCPUs (Intel Xeon)"}, {"method": "PBE", "program": "our DFT code", "values": {"formation energy": -2.627}, "magnetic_order": "ferromagnetic, undecided", "vCPU_hours": 127, "longest_run": "Our DFT code, PBE single point with band energies (146 atoms, 72 k-points, bands at 48 k-points, spin-polarised): 24 min on 16 vCPUs (Intel Xeon)"}, {"method": "PBEsol", "program": "our DFT code", "values": {"formation energy": -2.732}, "magnetic_order": "ferromagnetic, undecided", "vCPU_hours": 121, "longest_run": "Our DFT code, PBEsol single point (146 atoms, 32 k-points, spin-polarised, light settings): 13 min on 16 vCPUs (Intel Xeon)"}, {"method": "revPBE", "program": "our DFT code", "values": {"formation energy": -2.473}, "magnetic_order": "ferromagnetic, undecided", "vCPU_hours": 112, "longest_run": "Our DFT code, revPBE single point (146 atoms, 32 k-points, spin-polarised, light settings): 13 min on 16 vCPUs (Intel Xeon)"}, {"method": "RPBE", "program": "our DFT code", "caution": "Some of these results are doubtful; see the notes after them.", "values": {"formation energy": -2.457}, "magnetic_order": "ferromagnetic, undecided", "vCPU_hours": 136, "longest_run": "Our DFT code, RPBE single point (146 atoms, 32 k-points, spin-polarised, light settings): 14 min on 16 vCPUs (Intel Xeon)", "notes_on_the_results": {"notes": ["Its relaxation moved far from the starting structure, so its bonding may differ from the real crystal's."]}}], "GGAs with dispersion forces": [{"method": "PBE+D3", "program": "our DFT code", "values": {"formation energy": -2.694}, "magnetic_order": "ferromagnetic, undecided", "vCPU_hours": 114, "longest_run": "Our DFT code, PBE+D3 single point (146 atoms, 32 k-points, spin-polarised, light settings): 13 min on 16 vCPUs (Intel Xeon)"}, {"method": "revPBE+D3", "program": "our DFT code", "values": {"formation energy": -2.607}, "magnetic_order": "ferromagnetic, undecided", "vCPU_hours": 119, "longest_run": "Our DFT code, revPBE+D3 single point (146 atoms, 32 k-points, spin-polarised, light settings): 13 min on 16 vCPUs (Intel Xeon)"}], "meta-GGAs": [{"method": "r²SCAN", "program": "our DFT code", "values": {"formation energy": -2.865, "cohesive energy": 6.53}, "magnetic_order": "ferromagnetic, undecided", "vCPU_hours": 128, "longest_run": "Our DFT code, r²SCAN single point with band energies (146 atoms, 72 k-points, bands at 48 k-points, spin-polarised): 14 min on 16 vCPUs (AMD EPYC)"}, {"method": "r²SCAN+D3", "program": "our DFT code", "values": {"formation energy": -2.898}, "magnetic_order": "ferromagnetic, undecided", "vCPU_hours": 154, "longest_run": "Our DFT code, r²SCAN+D3 single point (146 atoms, 32 k-points, spin-polarised, light settings): 23 min on 16 vCPUs (Intel Xeon)"}, {"method": "r²SCAN+D4", "program": "our DFT code", "values": {"formation energy": -2.901}, "magnetic_order": "ferromagnetic, undecided", "vCPU_hours": 137, "longest_run": "Our DFT code, r²SCAN+D4 single point (146 atoms, 32 k-points, spin-polarised, light settings): 18 min on 16 vCPUs (Intel Xeon)"}, {"method": "r²SCAN+rVV10", "program": "our DFT code", "values": {"formation energy": -2.922, "cohesive energy": 6.65}, "magnetic_order": "ferromagnetic, undecided", "vCPU_hours": 136, "longest_run": "Our DFT code, r²SCAN+rVV10 single point (146 atoms, 32 k-points, spin-polarised, light settings): 21 min on 16 vCPUs (Intel Xeon)"}], "hybrid functionals": [{"method": "r²SCANh", "program": "our DFT code", "values": {"formation energy": -2.877}, "magnetic_order": "ferromagnetic", "vCPU_hours": 1821, "longest_run": "Our DFT code, r²SCANh relaxation, unfinished (146 atoms, 4 k-points, spin-polarised): 10 h on 32 vCPUs (Intel Xeon)", "notes_on_the_results": {"notes": ["Its formation energy is from distorted bcc Eu (space group Cmme, antiferromagnetic in the lowest state that our search found in r²SCANh), hcp Mg (space group P6_3/mmc), α-rhombohedral B (space group R-3m), O₂ molecules and orthorhombic S₈ (space group Fddd)."]}}]}, "without_a_value": [{"methods": ["SCAN in VASP"], "why": "Our set-up doesn't run it."}, {"methods": ["AM05 in VASP", "BEEF-vdW in VASP", "vdW-DF2 in VASP", "rev-vdW-DF2 in VASP", "optB86b-vdW in VASP", "optB88-vdW in VASP", "vdW-DF-cx in VASP", "vdW-DF3-opt2 in VASP", "rVV10 in VASP", "LAK in VASP", "r²SCAN in VASP", "HSE06 in our DFT code", "HSE06+D3 in our DFT code", "PBE0 in our DFT code", "B3LYP in our DFT code", "r²SCAN0 in our DFT code"], "why": "It gave no result. It was stopped before it finished."}, {"methods": ["HSEsol in our DFT code"], "why": "It gave no result. The electrons did not reach self-consistency."}, {"methods": ["revTPSS in VASP"], "why": "Our set-up doesn't run it."}, {"methods": ["MS2 in VASP"], "why": "Our set-up doesn't run it."}, {"methods": ["OFR2 in VASP"], "why": "Our set-up doesn't run it."}]}